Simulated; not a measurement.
{"formula": "PtAs2", "space_group": "Pa-3", "property": "relaxed structure and ground state", "method": {"name": "r²SCAN+D3", "program": "dft", "in_general": "The crystal is relaxed with density functional theory in a plane-wave PAW code, using r²SCAN+D3, with spin. That is r²SCAN, a meta-GGA functional, with the D3(BJ) correction for dispersion forces. DFT starts from a learned potential's guess (PET-MAD or PET-OMat) where that lies near the starting structure, and from the starting structure too where the guess goes far. A few collinear magnetic orders are tried wherever a moment survives, and the relaxation keeps the starting symmetry unless such an order lowers it. All this is at 0 K, for perfectly ordered crystals, without zero-point energy, spin–orbit coupling or a Hubbard U. D3 adds an attraction between pairs of atoms, whose strength goes by their elements and their numbers of neighbours. It is used with Becke–Johnson damping and without its three-body term. D4 has one, but its pair terms differ too, since they depend on charges and have other fitted numbers. In the binding between layers, chains or molecules, that difference outweighed the triples in about half of 38 crystals that we compared. For some elements the pairs' strength can change abruptly with the number of neighbours, which put steps of up to 75 meV per atom in the energies of their measured crystals as we scaled the cells. Such steps turned up with Cr, Mn, Fe, Co, Ni, Ge, Mo, Tc, Ru, Pd, In, Sn, W, Re, Tl and Pb, though seldom with some of them."}, "structure": {"cell": {"a": 5.979}, "sites": [["Pt", "4a", 0, 0, 0], ["As", "8c", 0.3838, 0.3838, 0.3838]], "relaxed_in": "r²SCAN+D3", "starting_structure": "a measured one from the Crystallography Open Database", "before_relaxation": {"space_group": "Pa-3", "cell": {"a": 5.967}, "sites": [["Pt", "4a", 0, 0, 0], ["As", "8c", 0.383, 0.383, 0.383]]}}, "values": {"volume_Å3_per_atom": 17.81, "density_g_per_cm3": 10.72, "formation_energy_eV_per_atom": -0.613, "band_gap_eV": 0.43, "least_direct_gap_eV": 1.21, "magnetic_order": "none"}, "measured": ["Measured at an unlisted temperature: a = 5.967 Å (Stassen and Heyding, Canadian Journal of Chemistry, 1968; COD 9012408). The relaxed volume is 0.6% larger. In the measured cell, the relaxed fractional coordinates put every atom within 0.01 Å of its measured place."], "notes_on_the_results": {"notes": ["Relaxed PtAs₂: space group Pa-3, 12 atoms in the primitive cell, 17.81 Å³ per atom, 10.72 g/cm³", "Neighbours: Pt has 6 As at 2.50 Å [PtAs₆ octahedron, angles 86 to 94°]. As has 1 As at 2.41 Å and 3 Pt at 2.50 Å.", "Formation energy: −0.613 eV per atom, from fcc Pt (space group Fm-3m) and grey As (space group R-3m).", "Magnetism: no moments survive from a start with parallel spins.", "Band gap (r²SCAN+D3): 0.43 eV, indirect, from a point near k = (0.39, 0, 0.36) to R. The least direct gap is 1.21 eV, at R. Here k is in the reciprocal axes of the conventional cell."]}, "run_times": {"this_calculation": ["r²SCAN+D3 single point, 3 runs (12 atoms): from 15 s (250 k-points) to 17 s (54 k-points, spin-polarised) on 4 vCPUs, summing to 48 s.", "r²SCAN+D3 relaxation (12 atoms, 5×5×5 k-mesh, 5 steps): 29 s on 4 vCPUs (Intel Xeon).", "r²SCAN+D3 single point with band energies, 2 runs (12 atoms, 108 k-points): 21 s (bands at 36 k-points) and 36 s (bands at 66 k-points) on 4 vCPUs (AMD EPYC).", "r²SCAN+D3 single point with band energies (12 atoms, 108 k-points, bands at 89 k-points): 6 s on 16 vCPUs (AMD EPYC).", "s-dftd3, D3 dispersion energies at several volumes (12 atoms): 2 s on 4 vCPUs (AMD EPYC).", "Together these used 11 vCPU-minutes."]}}